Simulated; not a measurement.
{"material": "amorphous Ta₅₀Al₂₆Si₂₄ oxide", "family": "amorphous high-κ oxides", "design": {"base": "Ta", "second": "Si", "second_percent": 24, "third": "Al", "third_percent": 26, "fourth": null, "fourth_percent": 0, "nitrogen": 0}, "nominal_atomic_percent": {"Al": 8.33, "O": 67.95, "Si": 7.69, "Ta": 16.03}, "method": "One cell of this glass, which learned potentials quenched from the melt and DFT then relaxed. One cell's values scatter about the glass's. Springs kept the hot anions from pairing. So fast a quench leaves more disorder than a real glass has, and the composition may really crystallise or unmix. VASP then calculated the cells in r²SCAN+rVV10 at one k-point, without spin. A cell counts as relaxed if no force is over 0.15 eV/Å. A learned potential proposes how the ions follow a strain or a field, and directions in which it slides are pinned. That can leave one cell's modulus a fifth too high. The moduli are Voigt's averages, an upper bound. Neighbours are counted within 1.32 times the cation's usual distance to its three nearest anions, and their means are over the cations. The mean bond length averages each kind of bond's median. The formation energy is from the elements' crystals and molecules, whose runs had their own cutoff and k-meshes, with no correction. The electrons' responses are plain r²SCAN's. The spectrum is of independent electrons on a finer mesh, with the empty bands raised by HSE06's shift. Tauc's line is fitted where α is 30,000 to 200,000 per cm, and no gap is given where it ends well below the cells' lowest transitions. The index is at 633 nm, from ε∞ in a finite field, with that spectrum's dispersion.", "check_against_measurements": {"summary": "Against measurements on dense films and bulk glasses of oxides and oxynitrides, this method's mean error, and its root-mean-square error in a change, were: density 1% low and 5% (45 cases); Young's modulus 18% low and 21% (29 cases); index 1% high and 3% (34 cases); dielectric constant κ 3% low and 37% (76 cases); Tauc gap 13% low and 23% (31 cases, and 1 with no value). Over amorphous materials of all sorts, they were 1% high and 2% for 50 bond lengths, and 1% high and 13% for 53 coordination numbers. No formation energy or thermal conductivity was compared.", "properties": {"density": {"bar": "met", "least_change_taken_as_resolved": "12%"}, "Young's modulus": {"bar": "missed, with an error in a change of 21% (23% among films), against a bar of 11% and 64% for predicting no change", "least_change_taken_as_resolved": "26%"}, "refractive index": {"bar": "missed, with an error in a change of 4.1% among films, against a bar of 3.5% and 19% for predicting no change", "least_change_taken_as_resolved": "7%"}, "dielectric constant κ": {"bar": "missed, with an error in a change of 37% (45% among films), against a bar of 15% and 90% for predicting no change", "least_change_taken_as_resolved": "57%"}, "Tauc gap": {"bar": "missed, with an error in a change of 23%, against a bar of 9% and 39% for predicting no change", "least_change_taken_as_resolved": "26%"}, "mean bond length": {"bar": "missed, with an error in a change of 2.7% among films, against a bar of 2% and 22% for predicting no change", "least_change_taken_as_resolved": "4%"}, "mean coordination number": {"bar": "missed, with an error in a change of 13% (15% among films), against a bar of 10% and 69% for predicting no change", "least_change_taken_as_resolved": "17%"}}}, "atoms_in_the_cell": {"Al": 9, "O": 67, "Si": 8, "Ta": 15}, "density_g_per_cm3": 5.252, "youngs_modulus_gpa": 80.88, "mean_coordination": 4.812, "mean_bond_length_angstrom": 1.842, "formation_energy_ev_per_atom": -3.012, "bulk_modulus_gpa": 50.639, "shear_modulus_gpa": 32.777, "failures": [], "structure_from_the_learned_potential": {"cubic_cell_side_angstrom": 11.111, "positions_angstrom": {"Al": [[1.725, 0.969, 6.861], [8.028, 10.439, 3.062], [6.634, 8.999, 8.894], [5.426, 8.271, 3.365], [1.351, 2.138, 9.541], [8.342, 10.667, 10.343], [8.326, 5.547, 1.321], [9.636, 8.273, 8.666], [0.392, 4.335, 4.055]], "O": [[4.233, 4.508, 9.433], [4.59, 6.808, 2.878], [1.254, 5.556, 3.061], [0.998, 0.091, 1.242], [0.386, 2.692, 3.374], [0.278, 8.346, 8.923], [8.225, 2.723, 4.796], [4.708, 0.837, 8.099], [10.322, 1.965, 1.224], [1.767, 8.203, 2.878], [2.735, 1.514, 5.499], [7.402, 10.39, 0.852], [8.423, 7.198, 5.219], [8.171, 3.79, 1.096], [4.45, 11.027, 10.699], [10.197, 0.938, 4.804], [10.226, 2.991, 6.538], [9.194, 9.135, 7.124], [2.599, 8.04, 7.519], [7.651, 6.203, 10.97], [6.442, 2.749, 7.987], [3.83, 4.664, 1.061], [4.712, 9.21, 8.291], [0.218, 4.791, 7.991], [0.118, 0.315, 7.072], [9.97, 5.112, 4.337], [9.16, 4.413, 9.783], [1.809, 0.476, 9.714], [6.532, 10.399, 6.322], [5.885, 3.243, 3.719], [1.26, 4.166, 5.585], [5.875, 1.639, 5.529], [8.342, 8.979, 9.636], [2.468, 6.545, 9.473], [2.578, 10.679, 7.353], [1.434, 11.101, 3.757], [10.27, 7.48, 3.294], [5.836, 8.56, 10.465], [10.181, 10.681, 10.33], [2.382, 9.187, 9.938], [4.727, 6.118, 7.256], [6.971, 10.829, 8.951], [5.507, 8.119, 5.163], [6.627, 8.04, 7.376], [7.956, 6.163, 2.882], [8.509, 0.996, 6.776], [3.116, 7.605, 5.236], [3.844, 1.498, 3.351], [6.911, 5.313, 8.583], [0.268, 8.518, 0.646], [2.305, 3.198, 10.457], [9.667, 10.835, 2.534], [10.826, 2.799, 9.762], [9.213, 6.614, 8.711], [8.188, 1.359, 10.498], [4.426, 3.702, 6.441], [3.425, 4.316, 3.838], [4.79, 9.315, 2.092], [10.089, 5.918, 1.198], [1.48, 2.519, 7.734], [3.535, 10.159, 4.544], [2.139, 6.415, 0.984], [0.637, 5.131, 10.52], [7.14, 0.817, 3.265], [8.68, 10.014, 4.797], [0.399, 9.157, 5.42], [7.03, 8.99, 3.505]], "Si": [[10.789, 4.466, 9.464], [1.862, 7.943, 8.945], [9.298, 1.975, 5.728], [2.92, 0.516, 4.186], [9.136, 6.428, 3.956], [6.864, 2.03, 4.238], [0.54, 3.661, 6.882], [8.133, 5.771, 9.521]], "Ta": [[4.413, 7.823, 6.829], [7.371, 8.738, 5.641], [3.593, 10.672, 8.917], [5.377, 4.35, 8.021], [9.188, 2.711, 0.015], [5.591, 9.903, 0.553], [10.172, 10.321, 6.016], [4.295, 2.93, 4.719], [2.654, 5.024, 10.624], [0.303, 7.005, 1.84], [0.734, 10.142, 10.871], [6.539, 0.859, 7.402], [11.05, 0.955, 2.733], [2.056, 8.904, 4.5], [3.211, 5.67, 2.492]]}}, "structure_relaxed_by_dft": {"cubic_cell_side_angstrom": 11.038, "positions_angstrom": {"Al": [[1.722, 0.983, 6.807], [7.996, 10.349, 2.951], [6.55, 8.937, 8.875], [5.392, 8.241, 3.341], [1.306, 2.131, 9.489], [8.288, 10.598, 10.287], [8.187, 5.512, 1.336], [9.561, 8.232, 8.637], [0.415, 4.287, 4.023]], "O": [[4.192, 4.421, 9.372], [4.644, 6.773, 2.81], [1.208, 5.485, 2.972], [1.054, 0.11, 1.21], [0.48, 2.653, 3.35], [0.275, 8.336, 8.881], [8.198, 2.699, 4.719], [4.686, 0.879, 8.046], [10.213, 1.954, 1.258], [1.821, 8.047, 2.873], [2.723, 1.5, 5.436], [7.402, 10.312, 0.911], [8.398, 7.129, 5.242], [8.041, 3.759, 1.119], [4.428, 11.036, 10.646], [10.174, 0.923, 4.751], [10.181, 2.983, 6.476], [9.109, 9.082, 7.103], [2.562, 8.061, 7.418], [7.517, 6.182, 10.911], [6.469, 2.75, 7.896], [3.806, 4.67, 1.06], [4.68, 9.152, 8.281], [0.186, 4.789, 7.947], [0.128, 0.32, 7.027], [9.91, 5.038, 4.316], [9.045, 4.389, 9.745], [1.789, 0.476, 9.629], [6.474, 10.32, 6.26], [5.852, 3.222, 3.637], [1.288, 4.184, 5.555], [5.856, 1.63, 5.47], [8.264, 8.894, 9.62], [2.446, 6.484, 9.339], [2.595, 10.631, 7.294], [1.472, 10.936, 3.732], [10.199, 7.421, 3.283], [5.766, 8.553, 10.478], [10.107, 10.64, 10.226], [2.39, 9.12, 9.889], [4.649, 6.071, 7.231], [6.934, 10.752, 8.89], [5.495, 8.033, 5.122], [6.564, 7.98, 7.349], [7.866, 6.112, 2.912], [8.475, 0.978, 6.713], [3.125, 7.46, 5.186], [3.857, 1.428, 3.301], [6.846, 5.311, 8.498], [0.245, 8.481, 0.663], [2.246, 3.17, 10.441], [9.664, 10.708, 2.499], [10.716, 2.79, 9.709], [9.176, 6.564, 8.699], [8.069, 1.352, 10.443], [4.391, 3.656, 6.376], [3.389, 4.313, 3.783], [4.712, 9.337, 2.134], [9.939, 5.877, 1.176], [1.483, 2.527, 7.696], [3.563, 10.031, 4.6], [2.126, 6.421, 0.928], [0.6, 5.133, 10.475], [7.106, 0.794, 3.197], [8.643, 9.951, 4.745], [0.387, 9.03, 5.411], [7.008, 8.917, 3.472]], "Si": [[10.674, 4.468, 9.419], [1.858, 7.905, 8.858], [9.264, 1.96, 5.667], [2.952, 0.447, 4.166], [9.076, 6.364, 3.961], [6.83, 2.014, 4.165], [0.553, 3.674, 6.843], [8.04, 5.751, 9.473]], "Ta": [[4.409, 7.785, 6.783], [7.337, 8.686, 5.597], [3.573, 10.64, 8.88], [5.325, 4.31, 7.946], [9.078, 2.699, 0.034], [5.546, 9.924, 0.61], [10.11, 10.237, 5.982], [4.256, 2.911, 4.631], [2.629, 4.994, 10.551], [0.265, 6.924, 1.806], [0.731, 10.07, 10.776], [6.504, 0.872, 7.338], [11.025, 0.924, 2.711], [2.052, 8.787, 4.5], [3.185, 5.715, 2.469]]}}, "run_times": ["melt and quench on the learned potential PET-MAD-S 1.6 (with VASP's single points, to correct its pressure), 6 runs (97 to 103 atoms): 2,812 to 7,262 s each on 4 vCPUs (AMD EPYC, Intel Xeon).", "r²SCAN+rVV10 relaxation in VASP, 6 runs (97 to 103 atoms): 276 to 1,035 s each on 16 vCPUs (AMD EPYC, Intel Xeon).", "r²SCAN response to a field in VASP, 4 runs (100 to 103 atoms): 1,124 to 2,067 s each on 16 vCPUs (AMD EPYC, Intel Xeon).", "r²SCAN+rVV10 force constants in VASP, 4 runs (100 to 103 atoms): 447 to 877 s each on 16 vCPUs (AMD EPYC, Intel Xeon).", "r²SCAN+rVV10 elastic constants in VASP, 6 runs (97 to 103 atoms): 598 to 1,089 s each on 16 vCPUs (AMD EPYC, Intel Xeon).", "HSE06 levels in VASP, 4 runs (100 to 103 atoms): 150 to 173 s each on 16 vCPUs (AMD EPYC, Intel Xeon).", "r²SCAN optical spectrum in VASP, 4 runs (100 to 103 atoms): 359 to 868 s each on 16 vCPUs (Intel Xeon)."]}